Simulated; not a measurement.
{"formula": "CrSiTe4", "space_group": "C2/m", "property": "orbital make-up of the electronic states", "method": {"name": "r²SCAN+rVV10, with Löwdin's projections of the states", "program": "our DFT code", "known_error": "In our tests on 61 crystals, our DFT code and VASP agreed within 0.05 eV on a centre and 1 point on a share nine times in ten, but another choice of orbitals often changes a share by 10 to 60% of itself, and typically moves a centre by 0.1 eV, or by 0.3 for an early metal's d and 0.7 for a metal's p."}, "notes": ["Our DFT code projects the states on free atoms' orbitals, made orthogonal by Löwdin's method, and our own script averages over energy, so counts and shares are approximate.", "A shell's centre is the mean energy of the middle 80% of its filled states, over all its element's atoms, and its marks are the means around their 10% and 90% points. Its count includes its share of the bonds, so a formally empty shell has one too.", "Energies are from the Fermi level, and states are counted down to −17 eV. A shell may have gaps between its marks, so its centre is a mean and needn't be a level. Weight in a distant band can pull a mark far out, and the centre too.", "Densities of states are of both spins, and are converged to about 5%, except beside narrow peaks and in dips. Those at the Fermi level are averaged over about 0.1 eV, so beside a steep edge they take in its tail.", "The rest of the states lies in shells that aren't named, such as most elements' outer s, or in no orbital, as between the atoms. Most metals' empty p shells aren't projected on, so their neighbours' counts and shares take in part of that weight.", "These states are calculated without spin–orbit coupling, which would split Te 5p.", "The remaining notes are on the crystal's structure and ground state.", "r²SCAN+rVV10 can give a metal moments that are too large, or that the real one lacks, and can choose the wrong order."], "caution": "The crystal's structure or ground state is in some doubt; see the notes after the results.", "structure": {"cell": {"a": 13.655, "b": 3.691, "c": 6.945, "beta": 114.8}, "sites": [["Cr", "2a", 0, 0, 0], ["Si", "2d", 0, 0.5, 0.5], ["Te", "4i", 0.1244, 0, 0.7854], ["Te", "4i", 0.3761, 0, 0.7158]], "relaxed_in": "r²SCAN+rVV10", "starting_structure": "a calculated one from the Alexandria database"}, "values": {"filled_shells": {"Cr 3d": {"electrons_per_atom": 4.9, "centre_eV": -1.97, "lower_mark_eV": -4.1, "upper_mark_eV": -0.9}, "Si 3p": {"electrons_per_atom": 2.5, "centre_eV": null, "lower_mark_eV": null, "upper_mark_eV": -1.5}, "Te 5s": {"electrons_per_atom": 1.8, "centre_eV": -10.98, "lower_mark_eV": -12.5, "upper_mark_eV": -6.4}, "Te 5p": {"electrons_per_atom": 4.2, "centre_eV": -2.62, "lower_mark_eV": -5.4, "upper_mark_eV": -0.6}}, "states_at_the_fermi_level_per_eV_per_atom": 0.28, "mean_states_per_eV_per_atom_in_ranges_from_the_fermi_level": {"−1.5 to 0 eV": 0.78, "−0.3 to 0 eV": 0.42, "0 to 0.3 eV": 0.23, "0 to 1.5 eV": 0.31}, "shares_at_the_fermi_level_percent": {"Te 5p": 82, "Cr 3d": 9, "Si 3p": 3, "Te 5s": 2, "the rest": 4}, "states_at_the_fermi_level_per_eV_per_atom_of_its_element": {"Cr 3d": 0.15, "Si 3p": 0.053, "Te 5s": 0.007, "Te 5p": 0.35}}, "ground_state": {"method": "r²SCAN+rVV10", "program": "our DFT code", "energy_above_hull_meV_per_atom": 93, "magnetic_order": "antiferromagnetic"}, "notes_on_the_results": {"notes": ["Part of Si 3p lies far down, among the s bands, which pull its lower mark down to −11.6 eV, and can pull its centre too, which comes out at −5.03 eV, so neither is given as a value.", "Within 1.5 eV of the Fermi level the density of states, per eV and atom and averaged over about 0.1 eV, is highest (1.26) at the lower end of that range. Within 1.5 eV of the Fermi level it is lowest (0.23) at +0.20 eV.", "The remaining notes are on the crystal's structure and ground state.", "A non-collinear magnetic order, of which none was calculated, is likely to be lower."]}, "run_times": {"this_property": ["Our DFT code, r²SCAN+rVV10 single point with density of states (12 atoms, 6×6×6 k-mesh, 1,320-point k-mesh for the density of states, spin-polarised): 2.5 min on 16 vCPUs (AMD EPYC)."]}}